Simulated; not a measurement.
{"formula": "NiSn2F6", "space_group": "C2/c", "property": "orbital make-up of the electronic states", "method": {"name": "r²SCAN+U (U = 2.4 eV on Ni), with Löwdin's projections of the states", "program": "our DFT code", "known_error": "In our tests on eleven compounds of Cr to Ni, VASP's U, which acts on other orbitals than our DFT code's, gave the d states 1 to 9 points more of the valence edge, in one made the lowest empty state another band's, and moved the d states' centre up by up to 0.4 eV and the anion's p down by up to 0.6 in the five where those were compared, while another choice of orbitals often changes a share by 10 to 60% of itself."}, "notes": ["Our DFT code projects the states on free atoms' orbitals, made orthogonal by Löwdin's method, and our own script averages over energy, so counts and shares are approximate.", "A shell's centre is the mean energy of the middle 80% of its filled states, over all its element's atoms, and its marks are the means around their 10% and 90% points. Its count includes its share of the bonds, so a formally empty shell has one too.", "What a shell has below the lowest energy that is counted, as in the 2s bands of N, O and F, is left out, so its count can be short.", "Energies are from the valence-band top, and states are counted down to −12 eV, or −17 for Sn 5s. A shell may have gaps between its marks, so its centre is a mean and needn't be a level. Weight in a distant band can pull a mark far out, and the centre too.", "The U lowers the filled states of the shell that it acts on and raises the empty ones, so these figures depend on its size.", "The shares of the highest filled and the lowest empty state are means over any states that are degenerate with them. Those within 0.3 eV can differ, since a flatter band nearby can outweigh that state.", "The rest of the states lies in shells that aren't named, such as most elements' outer s, or in no orbital, as between the atoms. Most metals' empty p shells aren't projected on, so their neighbours' counts and shares take in part of that weight.", "These states are calculated without spin–orbit coupling, which would split Sn 5p.", "The remaining notes are on the crystal's structure and ground state.", "In our tests on five chlorides and bromides, the gap in r²SCAN with a U was up to 1.5 eV too narrow. We have tested no fluoride, whose gap may be several eV too narrow.", "r²SCAN+U can choose the wrong magnetic order, or give one to a crystal that really has none."], "structure": {"cell": {"a": 9.562, "b": 11.498, "c": 5.409, "beta": 105.03}, "sites": [["Ni", "4e", 0, 0.0676, 0.25], ["Sn", "8f", 0.157, 0.3727, 0.1206], ["F", "8f", 0.0957, 0.389, 0.4669], ["F", "8f", 0.118, 0.0561, 0.6174], ["F", "8f", 0.1282, 0.1933, 0.175]], "relaxed_in": "r²SCAN+U (U = 2.4 eV on Ni)", "starting_structure": "a calculated one from the Alexandria database"}, "values": {"filled_shells": {"Ni 3d": {"electrons_per_atom": 8.1, "centre_eV": -2.67, "lower_mark_eV": -5.6, "upper_mark_eV": -1.4}, "Sn 5s": {"electrons_per_atom": 1.8, "centre_eV": -3.17, "lower_mark_eV": -7.2, "upper_mark_eV": -0.1}, "Sn 5p": {"electrons_per_atom": 0.8, "centre_eV": -3.68, "lower_mark_eV": -5.6, "upper_mark_eV": -0.3}, "F 2p": {"electrons_per_atom": 5.6, "centre_eV": -4.04, "lower_mark_eV": -6.0, "upper_mark_eV": -2.2}}, "shares_within_0.3_eV_of_the_valence_band_top_percent": {"Sn 5s": 46, "F 2p": 36, "Sn 5p": 13, "Ni 3d": 4, "the rest": 2}, "shares_within_0.3_eV_of_the_conduction_band_bottom_percent": {"Sn 5p": 46, "Ni 3d": 40, "F 2p": 6, "Sn 5s": 2, "the rest": 7}, "shares_of_the_highest_filled_state_percent": {"Sn 5s": 48, "F 2p": 34, "Sn 5p": 15, "Ni 3d": 2, "the rest": 1}, "shares_of_the_lowest_empty_state_percent": {"Sn 5p": 51, "Ni 3d": 37, "F 2p": 5, "Sn 5s": 1, "the rest": 7}}, "ground_state": {"method": "r²SCAN+U", "program": "our DFT code", "energy_above_hull_meV_per_atom": 78, "magnetic_order": "antiferromagnetic"}, "run_times": {"this_property": ["Our DFT code, r²SCAN+U single point with density of states (18 atoms, 80 k-points, 704-point k-mesh for the density of states, spin-polarised): 2.2 min on 16 vCPUs (AMD EPYC)."]}}